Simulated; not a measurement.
{"formula": "LaCuTe2", "space_group": "P2_1/c", "property": "band gap", "method": {"name": "HSE06, without phonons or spin–orbit coupling, but for the values that name the coupling", "program": "dft", "known_error": "In our tests on 80 compounds of Cu or Ag, HSE06 missed the measured gap by 0.35 eV on average, and was usually too narrow."}, "notes": ["The change that spin–orbit coupling makes to the gap is from HSE06 made self-consistent with it.", "Coordinates of k are in the reciprocal axes of the conventional cell."], "structure": {"cell": {"a": 7.117, "b": 7.858, "c": 8.67, "beta": 108.22}, "sites": [["La", "4e", 0.2224, 0.2056, 0.0545], ["Cu", "4e", 0.2535, 0.7469, 0.3244], ["Te", "4e", 0.0089, 0.004, 0.2811], ["Te", "4e", 0.4386, 0.6911, 0.6214]], "relaxed_in": "r²SCAN+rVV10", "starting_structure": "a calculated one from the Alexandria database"}, "values": {"band_gap_eV": 0.43, "gap_type": "indirect", "valence_top_at": "Γ", "conduction_bottom_at": "zone-boundary point k = (0.5, 0, 0)", "least_direct_gap_eV": 0.66, "least_direct_gap_at": "zone-boundary point k = (0.5, 0, 0)", "band_gap_with_spin_orbit_eV": 0.21, "least_direct_gap_with_spin_orbit_eV": 0.64}, "ground_state": {"method": "r²SCAN+rVV10", "program": "dft", "energy_above_hull_meV_per_atom": 102, "band_gap_eV": 0.18, "band_gap_with_spin_orbit_eV": 0.0, "magnetic_order": "none"}, "notes_on_the_results": {"notes": ["The remaining notes are on the crystal's structure and ground state.", "Another structure of this formula, one built by analogy with a form of LaCuSe₂, in space group P2_1/c too but with its atoms arranged differently, lies 56 meV per atom below the crystal."]}, "run_times": {"this_property": ["HSE06 single point with band energies, 2 runs (16 atoms, 36 k-points, bands at 5 k-points): 38 to 44 s each on 32 vCPUs (AMD EPYC).", "HSE06 single point with band energies, 4 runs (16 atoms, bands at 5 k-points): from 26 s (12 k-points) to 38 s (20 k-points) on 16 vCPUs (AMD EPYC), summing to 2.3 min.", "HSE06 single point (16 atoms, 36 k-points): 26 s on 32 vCPUs (AMD EPYC).", "HSE06 single point, 2 runs (16 atoms): 18 s (12 k-points) and 26 s (20 k-points) on 16 vCPUs (AMD EPYC).", "HSE06+SOC single point with band energies, 2 runs (16 atoms, 20 k-points): 5.9 min (bands at 1 k-point) and 7.9 min (bands at 5 k-points) on 16 vCPUs (AMD EPYC).", "Together these used 5.4 vCPU-hours."]}}